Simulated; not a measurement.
{"formula": "V3Fe4Zn", "space_group": "R-3m", "property": "Bader charges", "method": {"name": "r²SCAN, with Bader's analysis of the density", "program": "our DFT code", "known_error": "In our tests on over 100 crystals, our DFT code's and VASP's mean charges of an element differed by 0.01 e in the median, and by about 0.3 e at most, in perchlorates, where our DFT code's match a calculation with all the electrons."}, "notes": ["A Bader charge is not an oxidation state: in a salt it's usually smaller, and in an alloy it also counts how the atoms share the space.", "Our own script averages the atoms' charges, and gives any maximum of the density on a bond between two like atoms of a non-metal or metalloid to those atoms.", "Electrons between the atoms, as in an electride, count as an atom's unless the density has a maximum there.", "The remaining notes are on the crystal's structure and ground state.", "r²SCAN puts the magnetic metals Cr, Fe and Co too low in energy beside many of their compounds, so one that has been made can seem unstable, most of all where that element is among its competing phases.", "r²SCAN can give a metal moments that are too large, or that the real one lacks, and can choose the wrong order."], "structure": {"cell": {"a": 4.138, "c": 20.405}, "sites": [["V", "3a", 0, 0, 0], ["V", "6c", 0, 0, 0.2459], ["Fe", "6c", 0, 0, 0.1208], ["Fe", "6c", 0, 0, 0.3728], ["Zn", "3b", 0, 0, 0.5]], "relaxed_in": "r²SCAN", "starting_structure": "a calculated one from the Alexandria database"}, "values": {"mean_charges_e": {"V": 0.83, "Fe": -0.56, "Zn": -0.24}, "mean_basin_volumes_Å3": {"V": 10.6, "Fe": 14.0, "Zn": 13.0}}, "ground_state": {"method": "r²SCAN", "program": "our DFT code", "energy_above_hull_meV_per_atom": 85, "magnetic_order": "ferrimagnetic"}, "run_times": {"this_property": ["Our DFT code, r²SCAN single point with Bader charges (8 atoms, 864 k-points, spin-polarised): 2.0 min on 4 vCPUs (Intel Xeon)."]}}